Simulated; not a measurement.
{"title": "On CuCl₂(001), one Cu atom takes 1 dmae in exchange for the surface's halide", "sort": "ligand exchange", "process": "A model of a step in thermal atomic layer etching. Materials and reagents are varied systematically, so this pair needn't be a known or workable etch.", "surface": "CuCl₂(001). The reacting atom is one of the top Cu atoms, chosen for its low coordination. It starts with 4 Cl as neighbours, of which no Cl is terminal.", "notation": "Each energy is that of its equation's right side less the left, so it's negative where energy is released. What isn't in square brackets is a gas. dmae is 2-dimethylaminoethoxide.", "series": [{"series": "On chlorides, heavier halides and chlorinated surfaces, a metal atom takes 1 dmae in exchange for the surface's halide", "what_changes": "the surface", "here": "CuCl₂(001)"}, {"series": "On CuCl₂(001), one Cu atom takes 1 of an anionic ligand in exchange for the surface's halide", "what_changes": "the ligand", "here": "dmae"}, {"series": "On CuCl₂(001), one Cu atom takes one dmae after another", "what_changes": "their number", "here": 1}], "method": {"slab": "The slab was cut from the crystal, at r²SCAN+rVV10's lattice, as a stoichiometric and nonpolar one whose ending the learned potential PET-MAD chose. Both its sides were relaxed in r²SCAN+rVV10 before its lowest atoms were held. Its ions start in high spin, all parallel. The searches for lower electronic states keep that order, and no Hubbard U is used. For this record DFT relaxed all but the 30 held atoms of the slab's 90 (Cu₃₀Cl₆₀), in a periodic cell of 13.04 by 13.04 Å at 101° (1.67 nm²) that is 27.5 Å high.", "dft": "Plane-wave PAW DFT in our DFT code, with a cutoff of 570 eV (around which the plane waves fade out), the Γ point alone, Gaussian smearing of 0.02 eV and a dipole correction. Each gas is one molecule in a box, at the same cutoff. Structures were converged on r²SCAN+rVV10's own forces, to 0.03 eV/Å unless a doubt says otherwise, by our optimiser, in which a learned potential only chooses the next point. Each energy is then a single point with a search for lower electronic states, magnetic ones included. The values in HSE06-D3(BJ), rev-vdW-DF2 and RPBE are such single points on r²SCAN+rVV10's structures, and not those methods' own minima or saddles. RPBE has no dispersion term, so can put a state that dispersion binds, as it does a large adsorbed molecule, far too high.", "search": "Each changed surface was searched with the potential PET-MAD-S 1.6, learned from r²SCAN without spin, with D3(BJ) added, in 144 to 480 relaxations from random starts, short hot dynamics, ligands placed anew and hops of anions. The lowest forms were then annealed and ranked again by a second learned potential, for further starts. Only forms in which every ligand is whole and bonded to the reacting atom, and no other metal atom has moved by over 1.6 Å, were counted. Those counts include a deeper search, from new starts and with more moves of anions, for the surface without its Cu atom and 2 Cl. The vacancy was also searched without the limit on moves, which gained 0.1 eV at most. Molecules' shapes and spins were searched with the learned potential OrbMol-v2. DFT relaxed the lowest one or few of each, and its own lowest is given. A lower form may exist.", "crystal": "The bulk crystal is CuCl₂ in the space group C2/m, relaxed in r²SCAN+rVV10, with a 7×7×4 mesh of k-points. It starts as a ferromagnet, and its largest moment in μB ends at 0.7 in HSE06-D3(BJ), 0.5 in RPBE, 0.5 in rev-vdW-DF2 and 0.6 in r²SCAN+rVV10."}, "known_errors": ["This sort missed our check against the temperatures at which chlorosilanes and TiCl₄ begin to etch fluoride powders, which tests only an order. Over 17 cases, the energy of an atom's whole removal from one flat face in r²SCAN+rVV10 put 28 of 38 like pairs (74%) in the measured order, where the mark was 75% and chance gives 50%. Those cases rest on seven slabs, and no other ligand or sort of surface was tested.", "A search with twice the effort and another seed led DFT to a form of one of the changed surfaces over 0.1 eV lower in 11 of 46 repeated cases (by up to 1.33 eV). Those repeats were made without any deeper search. On halides, slabs with 1.5 to 2.1 times the atoms changed 12 cases' energies by 0.076 eV on average (2.1% of their mean size), and by at most 0.22. VASP, on the same structures and where it found the same total moments, changed 26 cases' energies by 0.035 eV on average (1.3% of their mean size), and by at most 0.18. A finer k-mesh changed 24 cases' energies by 0.007 eV on average (0.2% of their mean size), and by at most 0.08.", "With two or more ligands on the atom, one search alone can miss a far lower form. ", "Molecules and crystals passed our check of the changes between like cases, against measured or tabulated enthalpies, which include the vibrations that these energies lack. r²SCAN+rVV10's mean errors, with their shares of the enthalpies' mean size, were 0.17 eV (5%) for 19 sublimations of halides, 0.10 eV (9%) for 13 gaseous dimers and adducts, 0.31 eV (33%) for 9 gas reactions that each exchange two to four F for Cl (half of it from InF₃ alone) and 0.33 eV (35%) for 4 reactions that form gaseous acetylacetonates. In the first two groups its values mostly lie above the enthalpies. On r²SCAN+rVV10's structures the four shares were 4, 8, 50 and 52% in HSE06-D3(BJ); 11, 10, 39 and 46% in rev-vdW-DF2; 43, 42, 41 and 53% in RPBE; 4, 5, 35 and 24% in ωB97M-V.", "Energies are electronic ones, extrapolated to no smearing, with no zero-point, thermal or entropy terms and no spin–orbit coupling. They hold for this slab and coverage, and the slab's size wasn't varied for this case.", "These are differences between minima. No barrier was calculated, nor any decomposition of the ligands, and each gas is the one written molecule, though some would condense or form larger ones."], "values": [{"quantity": "energy to take up the last ligand from its acid", "definition": "[the starting surface] + Hdmae → [the surface with 1 dmae on its Cu atom and 1 Cl fewer] + HCl", "eV": {"r²SCAN+rVV10": 0.09, "HSE06-D3(BJ)": 0.28, "rev-vdW-DF2": 0.1, "RPBE": 0.84}, "agreement": "The 3 methods with dispersion agree on the sign, and span 0.19 eV. RPBE, without dispersion, has the same sign as r²SCAN+rVV10."}, {"quantity": "energy for the atom to leave with its ligands", "definition": "[the surface with 1 dmae on its Cu atom and 1 Cl fewer] → [the surface without its Cu atom and 2 Cl] + CuCl(dmae)", "eV": {"r²SCAN+rVV10": 3.14, "HSE06-D3(BJ)": 3.17, "rev-vdW-DF2": 2.55, "RPBE": 0.56}, "agreement": "The 3 methods with dispersion agree on the sign, and span 0.62 eV, or 20% of r²SCAN+rVV10's value. RPBE, without dispersion, has the same sign as r²SCAN+rVV10."}, {"quantity": "energy for the atom to leave as its plain halide", "definition": "[the starting surface] → [the surface without its Cu atom and 2 Cl] + CuCl₂", "eV": {"r²SCAN+rVV10": 3.57, "HSE06-D3(BJ)": 3.71, "rev-vdW-DF2": 2.79, "RPBE": 1.26}, "agreement": "The 3 methods with dispersion agree on the sign, and span 0.92 eV, or 26% of r²SCAN+rVV10's value. RPBE, without dispersion, has the same sign as r²SCAN+rVV10."}, {"quantity": "energy of the whole removal from this site", "definition": "[the starting surface] + Hdmae → [the surface without its Cu atom and 2 Cl] + CuCl(dmae) + HCl", "eV": {"r²SCAN+rVV10": 3.23, "HSE06-D3(BJ)": 3.45, "rev-vdW-DF2": 2.65, "RPBE": 1.4}, "agreement": "The 3 methods with dispersion agree on the sign, and span 0.80 eV, or 25% of r²SCAN+rVV10's value. RPBE, without dispersion, has the same sign as r²SCAN+rVV10."}, {"quantity": "energy of the whole removal from the bulk crystal", "definition": "[one Cu atom's share of the bulk crystal] + Hdmae → CuCl(dmae) + HCl", "eV": {"r²SCAN+rVV10": 1.68, "HSE06-D3(BJ)": 1.85, "rev-vdW-DF2": 1.43, "RPBE": 0.67}, "agreement": "The 3 methods with dispersion agree on the sign, and span 0.42 eV, or 25% of r²SCAN+rVV10's value. RPBE, without dispersion, has the same sign as r²SCAN+rVV10."}], "notes": ["In 4 of the slabs the program warned of a lower magnetic state than the order that is kept.", "In RPBE and rev-vdW-DF2 a slab has next to no gap where r²SCAN+rVV10 gives it one, so those values are less sure.", "HSE06-D3(BJ)'s values are less sure, since the program warned of the surface without its Cu atom and 2 Cl (lower energy magnetic state).", "rev-vdW-DF2's values are less sure, since the program warned of the starting surface, the surface with 1 dmae on its Cu atom and 1 Cl fewer, the surface without its Cu atom and 2 Cl and CuCl₂ (lower energy magnetic state, fractionally occupied shell).", "RPBE's values are less sure, since the program warned of the starting surface, the surface with 1 dmae on its Cu atom and 1 Cl fewer, the surface without its Cu atom and 2 Cl and CuCl₂ (lower energy magnetic state, changed orbitals)."], "states": {"about": "All of these are r²SCAN+rVV10's, unless a key names another method. An atom's number is its place in the cell, and a bonded neighbour is any atom within about 1.3 times the sum of the covalent radii. Atoms' moments are Hirshfeld's. A slab's gap and edges are those of the whole thin slab at its k-points, surface states and underside included, so they aren't the material's own. Where a molecule has no bound empty level, its LUMO is a state of its box. The dipole is the whole cell's, and is positive where its positive end is on top. Numbers differ from state to state. Positions are those of the reacting atom, its ligands and their bonded neighbours, or of the atoms around a vacancy, with the vacuum along +z.", "each": [{"state": "the starting surface", "formula": "Cu₃₀Cl₆₀", "bonded_neighbours_Å": {"Cu22": "Cl46 2.28, Cl54 2.28, Cl73 2.28, Cl81 2.28"}, "bonds_that_tie_it_to_the_surface_Å": {"Cu22": [2.28, 2.28, 2.28, 2.28]}, "bader_charges_e": {"Cu22": 1.01}, "moments_muB": {"cell": 30.0, "Cu22": 0.58, "sizes on the other Cu": "0.58 to 0.58"}, "gap_eV": {"r²SCAN+rVV10": 0.87, "HSE06-D3(BJ)": 2.53}, "band_edges_from_the_vacuum_eV": {"r²SCAN+rVV10": {"highest_filled": -7.12, "lowest_empty": -6.25}, "HSE06-D3(BJ)": {"highest_filled": -7.99, "lowest_empty": -5.46}}, "dipole_e_Å": 0.0, "positions_Å": "Cu22 5.84 7.99 13.11; Cl46 7.50 8.77 11.75; Cl54 5.40 6.21 11.75; Cl73 6.27 9.77 14.47; Cl81 4.18 7.21 14.47"}, {"state": "the surface with 1 dmae on its Cu atom and 1 Cl fewer", "formula": "Cu₃₀C₄H₁₀NOCl₅₉", "other_starts_relaxed_by_dft_lie_higher_by_eV": [0.13, 0.18, 0.23, 0.23], "bonded_neighbours_Å": {"Cu22": "O90 1.96, N93 2.05, Cl80 2.32, Cl54 2.34, Cl72 2.53"}, "bonds_that_tie_it_to_the_surface_Å": {"Cu22": [2.32, 2.34, 2.53]}, "ligands'_bonds_to_metal_atoms_Å": ["dmae: O90–Cu22 1.96, O90–Cu25 1.97, N93–Cu22 2.05"], "rise_from_its_starting_place_Å": 1.4, "bader_charges_e": {"Cu22": 1.05, "O90": -1.09, "N93": -1.03, "sum over the ligands": -0.31}, "moments_muB": {"cell": 30.0, "Cu22": 0.6, "O90": 0.21, "sizes on the other Cu": "0.57 to 0.60"}, "gap_eV": {"r²SCAN+rVV10": 0.63, "HSE06-D3(BJ)": 2.31}, "band_edges_from_the_vacuum_eV": {"r²SCAN+rVV10": {"highest_filled": -5.87, "lowest_empty": -5.24}, "HSE06-D3(BJ)": {"highest_filled": -6.75, "lowest_empty": -4.45}}, "dipole_e_Å": 1.16, "positions_Å": "Cu22 5.73 7.25 14.51; Cu25 3.52 5.60 13.41; Cl54 7.89 6.35 14.55; Cl72 6.18 9.73 14.27; Cl80 5.37 6.43 12.37; O90 3.78 7.14 14.61; C91 3.34 7.19 15.97; C92 4.35 7.98 16.76; N93 5.70 7.41 16.56; C94 5.81 6.06 17.16; C95 6.72 8.28 17.16; H96 2.36 7.68 16.01; H97 3.21 6.18 16.37; H98 4.37 9.01 16.40; H99 4.10 7.98 17.83; H100 6.81 5.68 17.01; H101 5.59 6.13 18.23; H102 5.11 5.37 16.69; H103 6.63 9.29 16.78; H104 6.60 8.28 18.25; H105 7.71 7.90 16.92"}, {"state": "Hdmae", "formula": "C₄H₁₁NO", "bonded_neighbours_Å": {"H1": "O2 0.97"}, "bader_charges_e": {"H1": 0.57, "O2": -1.14, "N5": -1.05}}, {"state": "HCl", "formula": "HCl", "bonded_neighbours_Å": {"H1": "Cl2 1.28"}, "bader_charges_e": {"H1": 0.29, "Cl2": -0.29}}, {"state": "the surface without its Cu atom and 2 Cl", "formula": "Cu₂₉Cl₅₈", "other_starts_relaxed_by_dft_lie_higher_by_eV": [0.18, 0.59], "bonded_neighbours_Å": {"Cl53": "Cu24 2.13, Cu10 2.65", "Cl45": "Cu18 2.13, Cu6 2.65", "Cu24": "Cl53 2.13, Cl84 2.23, Cl61 2.26, Cl81 2.55", "Cu18": "Cl45 2.13, Cl69 2.23, Cl39 2.26, Cl70 2.55", "Cu10": "Cl54 2.27, Cl51 2.28, Cl62 2.29, Cl59 2.32, Cl53 2.65", "Cu6": "Cl54 2.27, Cl51 2.28, Cl46 2.29, Cl43 2.32, Cl45 2.65"}, "moments_muB": {"cell": 29.0, "sizes on the other Cu": "0.57 to 0.59"}, "gap_eV": {"r²SCAN+rVV10": 0.5, "HSE06-D3(BJ)": 2.05}, "dipole_e_Å": 0.07, "positions_Å": "Cu6 9.26 7.32 13.03; Cu10 7.19 4.78 13.03; Cu18 7.91 10.75 12.78; Cu24 3.55 5.42 12.78; Cl45 7.45 8.87 11.88; Cl53 5.30 6.25 11.88"}, {"state": "CuCl(dmae)", "formula": "CuC₄H₁₀NOCl", "bonded_neighbours_Å": {"Cu1": "O3 1.81, N6 2.00, Cl2 2.10"}, "bader_charges_e": {"Cu1": 0.98, "Cl2": -0.63, "O3": -1.09, "N6": -1.03}, "moments_muB": {"molecule": 1.0, "Cu1": 0.59, "O3": 0.15, "N6": 0.13}, "homo_lumo_gap_eV": {"r²SCAN+rVV10": 1.2, "HSE06-D3(BJ)": 3.0}, "positions_Å": "Cu1 7.31 8.98 8.95; Cl2 6.18 7.43 9.78; O3 7.84 10.67 8.59; C4 9.05 10.74 7.92; C5 9.20 9.52 7.03; N6 8.84 8.32 7.84; C7 8.47 7.17 7.00; C8 9.91 7.94 8.77; H9 9.10 11.64 7.29; H10 9.91 10.81 8.61; H11 10.20 9.39 6.60; H12 8.46 9.57 6.22; H13 9.32 6.87 6.38; H14 7.64 7.45 6.35; H15 8.17 6.34 7.63; H16 9.57 7.12 9.40; H17 10.80 7.63 8.21; H18 10.17 8.79 9.40"}, {"state": "CuCl₂", "formula": "CuCl₂", "bonded_neighbours_Å": {"Cu1": "Cl2 2.03, Cl3 2.03"}, "bader_charges_e": {"Cu1": 0.87, "Cl3": -0.43}, "moments_muB": {"molecule": 1.0, "Cu1": 0.49, "Cl2": 0.26, "Cl3": 0.26}}]}, "run_times": ["r²SCAN+rVV10 relaxation in our DFT code, with the learned potential PET-MAD choosing the steps, 13 runs (87 to 105 atoms): 189 to 583 s each on 16 vCPUs (AMD EPYC).", "r²SCAN+rVV10 single point in our DFT code, with a search for lower electronic states, 13 runs (87 to 105 atoms): 120 to 227 s each on 16 vCPUs (AMD EPYC).", "search for low forms with the learned potential PET-MAD and D3(BJ), 5 runs (87 to 105 atoms): 1,309 to 1,837 s each on 16 vCPUs (AMD EPYC).", "search for low forms with the learned potential PET-MAD and D3(BJ) (90 atoms): 885 s on 32 vCPUs (Intel Xeon).", "rev-vdW-DF2 single point in our DFT code, with a search for lower electronic states, 4 runs (87 to 105 atoms): 92 to 188 s each on 16 vCPUs (AMD EPYC).", "RPBE single point in our DFT code, with a search for lower electronic states, 4 runs (87 to 105 atoms): 75 to 113 s each on 16 vCPUs (AMD EPYC).", "HSE06-D3(BJ) single point in our DFT code, with a search for lower electronic states, 4 runs (87 to 105 atoms): 19 to 39 s each on one H200.", "anneals by molecular dynamics, and relaxations with a learned potential, and not DFT, 3 runs (87 to 105 atoms): 73 to 132 s each on one shared H100.", "search for a molecule's low forms with the learned potential OrbMol-v2, 4 runs (2 to 18 atoms): 9 to 43 s each on 8 vCPUs (AMD EPYC).", "r²SCAN+rVV10 relaxation of a molecule in our DFT code, with the learned potential OrbMol-v2 choosing the steps, 4 runs (2 to 18 atoms): 13 to 132 s each on 16 vCPUs (AMD EPYC).", "r²SCAN+rVV10 single point of a molecule in our DFT code, with a search for lower electronic states, 3 runs (2 to 17 atoms): 37 to 78 s each on 8 vCPUs (AMD EPYC).", "rev-vdW-DF2 single point of a molecule in our DFT code, with a search for lower electronic states, 3 runs (2 to 17 atoms): 21 to 66 s each on 8 vCPUs (AMD EPYC).", "RPBE single point of a molecule in our DFT code, with a search for lower electronic states, 3 runs (2 to 17 atoms): 9 to 74 s each on 8 vCPUs (AMD EPYC).", "HSE06-D3(BJ) single point of a molecule in our DFT code, with a search for lower electronic states, 2 runs (3 to 17 atoms): 17 s each on one H200.", "ωB97M-V single point of a molecule in our DFT code, with a search for lower electronic states, 2 runs (3 to 17 atoms): 19 s each on one H200.", "HSE06-D3(BJ) single point of a molecule in our DFT code, with a search for lower electronic states (2 atoms): 17 s on 8 vCPUs (AMD EPYC).", "ωB97M-V single point of a molecule in our DFT code, with a search for lower electronic states (2 atoms): 60 s on 8 vCPUs (AMD EPYC).", "r²SCAN+rVV10 single point of a molecule in our DFT code, with a search for lower electronic states (18 atoms): 85 s on 16 vCPUs (AMD EPYC).", "rev-vdW-DF2 single point of a molecule in our DFT code, with a search for lower electronic states (18 atoms): 52 s on 16 vCPUs (AMD EPYC).", "RPBE single point of a molecule in our DFT code, with a search for lower electronic states (18 atoms): 57 s on 16 vCPUs (Intel Xeon).", "HSE06-D3(BJ) single point of a molecule in our DFT code, with a search for lower electronic states (18 atoms): 12 s on one H100.", "ωB97M-V single point of a molecule in our DFT code, with a search for lower electronic states (18 atoms): 22 s on one H100.", "r²SCAN+rVV10 single point of the bulk crystal in our DFT code, with a search for lower electronic states (3 atoms): 8 s on 16 vCPUs (AMD EPYC).", "rev-vdW-DF2 single point of the bulk crystal in our DFT code, with a search for lower electronic states (3 atoms): 7 s on 16 vCPUs (AMD EPYC).", "RPBE single point of the bulk crystal in our DFT code, with a search for lower electronic states (3 atoms): 7 s on 16 vCPUs (AMD EPYC).", "HSE06-D3(BJ) single point of the bulk crystal in our DFT code, with a search for lower electronic states (3 atoms): 12 s on one H100."]}